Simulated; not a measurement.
{"formula": "MgPd5Ga2", "space_group": "I4/mmm", "property": "relaxed structure and formation energy", "method": {"name": "r²SCAN", "program": "dft", "known_error": "On alloys and other crystals with few anions or none in our tests, it missed measured formation enthalpies by 0.05 eV per atom and volumes by 1.5% on average. Its competing phases and elements may have used any of our builds. Put on one zero, their energies agreed within 0.13 meV per atom in nine of ten, but about one magnetic run in fifty ended in another state."}, "notes": ["A learned potential took the relaxation's first steps, and DFT finished it. No distortion of lower symmetry was looked for, except any that an order of spins or orbitals brings, so the crystal may be unstable against one.", "The hull is built from a list of measured and predicted phases of these elements, in the same method. Most of those were relaxed by a learned potential and then loosely by DFT, which in a few left the potential's cell as it was.", "In our tests the cohesive energies of 22 transition metals missed by 0.4 eV per atom on average, and a compound carries its elements' errors in proportion.", "The states at the Fermi level are averaged over about 0.1 eV.", "A label such as Pd1 counts that element's sites, in the structure's order.", "The formation energy is relative to hcp Mg, fcc Pd (ferromagnetic in r²SCAN, unlike the real metal; the moments lower that metal by about 10 meV per Pd atom) and α-Ga.", "Our list of phases has no other structure of this formula, so none was compared."], "values": {"formation_energy_eV_per_atom": -0.598, "energy_above_hull_meV_per_atom": 77, "cohesive_energy_eV_per_atom": 4.08, "band_gap_eV": 0.0, "states_at_fermi_level_per_eV_per_atom": 0.2, "unenhanced_sommerfeld_coefficient_mJ_per_K2_per_mol_of_atoms": 0.47, "density_g_per_cm3": 9.76, "volume_Å3_per_atom": 14.79, "magnetic_order": "none", "dimensions_of_bonding": 3, "is_polar": false, "nearest_neighbours_Å": {"Mg–Pd": 2.71, "Pd–Ga": 2.71, "Pd–Pd": 2.71}, "neighbours": {"Mg": "8 Pd at 2.71 Å and 4 Ga at 2.86 Å [cuboctahedron]", "Pd1": "8 Pd at 2.71 Å and 4 Ga at 2.86 Å [cuboctahedron]", "Pd2": "2 Mg at 2.71 Å, 6 Pd (2 at 2.71 and 4 at 2.86 Å) and 4 Ga at 2.71 Å [cuboctahedron]", "Ga": "10 Pd (8 at 2.71 and 2 at 2.86 Å) and 2 Mg at 2.86 Å [cuboctahedron]"}, "shortest_distances_of_other_pairs_Å": {"Ga–Ga": 3.63}, "lowest_mixture_of_other_formulas": [{"formula": "Pd2Ga", "space_group": "Pnma", "share_of_atoms": 0.5, "formation_energy_eV_per_atom": -0.645, "structure_is_from": "the Materials Project"}, {"formula": "Mg2Pd5Ga", "space_group": "Pbam", "share_of_atoms": 0.333, "formation_energy_eV_per_atom": -0.704, "structure_is_from": "Alexandria"}, {"formula": "MgPd2Ga", "space_group": "Fm-3m", "share_of_atoms": 0.167, "formation_energy_eV_per_atom": -0.71, "structure_is_from": "the Materials Project"}], "energy_above_that_mixture_meV_per_atom": 77}, "structure": {"cell": {"a": 5.713, "c": 7.252}, "sites": [["Mg", "2a", 0, 0, 0], ["Pd", "2b", 0, 0, 0.5], ["Pd", "8f", 0.25, 0.25, 0.25], ["Ga", "4c", 0, 0.5, 0]], "relaxed_in": "r²SCAN", "before_relaxation": {"source": "a calculated one from the Alexandria database", "space_group": "I4/mmm", "cell": {"a": 5.771, "c": 7.313}, "sites": [["Mg", "2a", 0, 0, 0], ["Pd", "2b", 0, 0, 0.5], ["Pd", "8f", 0.25, 0.25, 0.25], ["Ga", "4c", 0, 0.5, 0]]}}, "notes_on_the_results": {"notes": ["No lower state came from starting with parallel or opposed spins.", "It has no gap, as the valence and conduction bands overlap, by at least 0.54 eV."]}, "run_times": {"relaxation_and_ground_state": ["The learned potential PET-MAD, first guess at the structure, which DFT may not use (8 atoms): 16 s on 4 vCPUs (AMD EPYC).", "r²SCAN single point, 9 runs: from 5 s (8 atoms, 288 k-points, light settings) to 36 s (8 atoms, 9×9×9 k-mesh) on 4 vCPUs, summing to 2.0 min.", "r²SCAN single point, 2 runs (16 atoms, spin-polarised, light settings): 8 s (144 k-points) and 16 s (180 k-points) on 16 vCPUs (AMD EPYC).", "r²SCAN relaxation (8 atoms, 7×7×7 k-mesh, 7 steps): 28 s on 4 vCPUs (Intel Xeon).", "r²SCAN single point with band energies, 3 runs (8 atoms, 384 k-points): from 17 s (bands at 15 k-points) to 32 s (bands at 163 k-points) on 4 vCPUs (Intel Xeon), summing to 69 s.", "r²SCAN single point with band energies (8 atoms, 384 k-points, bands at 572 k-points): 18 s on 16 vCPUs (AMD EPYC).", "Together these used 27 vCPU-minutes."]}}